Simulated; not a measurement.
{"fragment": "cyclo[CCHCHCHCHCH]", "formula": "C6H5", "face": "Rh(211)", "about": "Part of a network of reactions for the thermal atomic layer deposition of Rh on itself. The slab was cut from the crystal at rev-vdW-DF2's lattice (a = 3.811 Å), and is 8.4 Å thick, with its lowest 50% of atoms held. It has (111) terraces three atoms wide, between (100) steps. In rev-vdW-DF2's tests of this slab with Cl, CO and an adatom, a finer k-mesh than the energies' moved an energy of adsorption by up to 0.02 eV (1.3%), a wider cell (where the site was the same) by 0.006 eV (0.4%), and more held layers by 0.03 eV (1.7%), where the percentages are of those energies' mean size. The clean slab has no moment in rev-vdW-DF2, but r²SCAN+rVV10 has a magnetic state that is 2 meV an atom lower, which isn't used.", "method": "Plane-wave PAW DFT. rev-vdW-DF2 made the structures and vibrations, from starts that learned potentials proposed, and r²SCAN+rVV10, optB88-vdW and RPBE are single points on those structures. optB88-vdW is close kin to rev-vdW-DF2, so their agreement shows little, and RPBE has no dispersion, so it binds large fragments too weakly. A star marks what is adsorbed. Each fragment is alone in its cell on a clean face, where a film that grows is crowded and rough. Energies are electronic, with no zero-point energy unless they say so. The slab is Rh72, with its lowest 36 atoms held, in a cell of 1.07 nm² by 25 Å, with a dipole correction. Its k-mesh is 2×2 shifted for structures and 3×3 for energies, which are extrapolated from a Gaussian smearing of 0.2 eV. Each energy had a search for lower electronic states. rev-vdW-DF2's also tested for a magnet, and the other methods have spin only where it found one. Free molecules and solids were relaxed in rev-vdW-DF2 too, in cells and meshes of their own, and each method has one cutoff for them and the slab. Atoms count as bonded within 1.22 times the sum of their covalent radii plus 0.1 Å, and hollows of different stacking aren't told apart. Wavenumbers are with the slab held still, so by the reduced mass the stretch of a bond to one of its atoms is too low, by up to about half where that atom is much the lighter.", "search": "The learned potential PET-MAD relaxed 112 starts, which were made by docking it at random sites. It then tried 96 changes to the lowest. Another learned potential relaxed 144 more starts. DFT relaxed 2 of the proposed structures.", "known_errors": ["Against 9 binding energies of H, O and small molecules on Ru, Rh and Ir, derived from measurements, the mean absolute error was 0.33 eV (29% of the mean size) in rev-vdW-DF2, 0.49 (43%) in r²SCAN+rVV10, 0.33 (29%) in optB88-vdW and 0.29 (25%) in RPBE. In rev-vdW-DF2, all of them were too strong. RPBE's error is mostly that of NH₃ and two alkanes, which it binds too weakly or not at all. In rev-vdW-DF2, 7 differences between them of over 0.2 eV (0.61 on average) were 25% off, and 100% had the right sign. So rev-vdW-DF2 missed our pass mark (0.2 eV and 25%, with differences under 50% off and 85% right in sign). Trends between faces are barely tested. No measured case had a halogen, a precursor or a large ligand, or was on Mo or a compound.", "A random 75 early fragments were searched again, about three times as hard and from another seed. In rev-vdW-DF2 that found a state over 0.1 eV lower (3% of a mean formation energy) in 6 of them, by at most 0.8 eV. The larger ones among them had had about 50 to 65 starts on PET-MAD, where later ones have 112."], "first_starts_that_became_something_else_on_PET-MAD": {"cyclo[CCHCCHCHCH]* + H*": 7, "cyclo[CCCHCHCHCH]* + H*": 4, "cyclo[CCHCHCCHCH]* + H*": 1, "[C]1[CH][CH]2[CH][CH][CH]12*": 1}, "formation_energy_eV": {"reaction": "6 CH4(g) → cyclo[CCHCHCHCHCH]* + 9.5 H2(g)", "rev-vdW-DF2": 4.61, "r²SCAN+rVV10": 5.06, "optB88-vdW": 4.77, "RPBE": 7.08, "range": "2.47 eV, 46% of their mean size (0.45 eV without RPBE)", "signs": "agree"}, "in_rev-vdW-DF2": {"bonded": "C to 3 Rh; C to 1 Rh (×4); C to 2 Rh", "bonds_to_the_slab_Å": {"C1–Rh(s)": [1.98, 2.45, 2.47], "C2–Rh(s)": [2.26], "C4–Rh(s)": [2.1], "C6–Rh(s)": [2.43, 2.48], "C8–Rh(s)": [2.09], "C10–Rh(s)": [2.27]}, "own_bonds_Å": {"C1–C2": 1.44, "C2–C4": 1.46, "C4–C6": 1.44, "C6–C8": 1.44, "C1–C10": 1.44, "C8–C10": 1.46}, "bader_charge_e": -0.32, "bader_charges_e": {"C1": -0.16, "C2": -0.08, "C4": -0.09, "C6": -0.09, "C8": -0.09, "C10": -0.09}, "work_function_eV": {"clean": 5.15, "with_it": 4.42}, "d_band_centre_of_the_bonded_atoms_when_clean_eV": -1.76, "largest_move_of_a_slab_atom_Å": 0.16, "wavenumbers_cm-1": "68 155 198 279 293 328 449 488 552 598 622 743 748 807 825 874 885 939 961 971 1084 1113 1187 1298 1325 1326 1366 1401 2939 2953 3028 3030 3090", "poses_and_their_eV_above_it_on_the_structures_mesh": [["C to 3 Rh; C to 1 Rh (×4); C to 2 Rh", 0.0], ["C to 2 Rh; C to 1 Rh (×5)", 0.27]], "structure_Å": "C1 0.00 0.00 0.65; C2 0.59 -1.26 1.03; H3 1.67 -1.30 1.19; C4 -0.21 -2.26 1.73; H5 0.32 -2.99 2.36; C6 -1.60 -1.99 2.00; H7 -2.12 -2.65 2.69; C8 -2.17 -0.69 1.72; H9 -2.97 -0.34 2.37; C10 -1.36 0.30 1.03; H11 -1.63 1.35 1.20; Rh(s) -1.58 0.26 -1.23; Rh(s) 0.55 -1.48 -1.22; Rh(s) 0.92 1.15 -0.66; Rh(s) -0.94 -3.29 0.05; Rh(s) -3.07 -1.56 0.05"}, "run_times": ["a search for a fragment's poses with the learned potential PET-MAD (83 atoms): 571 s on 16 vCPUs (Intel Xeon).", "relaxations with a learned potential, and not DFT (83 atoms): 24 s on one shared H100.", "rev-vdW-DF2 relaxation of a slab, 3 runs (72 to 83 atoms): 34 to 111 s each on 16 vCPUs (AMD EPYC, Intel Xeon).", "rev-vdW-DF2 single point on a slab, with a search for lower electronic states, 3 runs (72 to 83 atoms): 25 to 382 s each on 16 vCPUs (AMD EPYC).", "r²SCAN+rVV10 single point on a slab, with a search for lower electronic states, 2 runs (72 to 83 atoms): 122 to 433 s each on 16 vCPUs (AMD EPYC, Intel Xeon).", "optB88-vdW single point on a slab, with a search for lower electronic states, 2 runs (72 to 83 atoms): 38 to 70 s each on 16 vCPUs (AMD EPYC).", "RPBE single point on a slab, with a search for lower electronic states, 2 runs (72 to 83 atoms): 29 to 124 s each on 16 vCPUs (AMD EPYC, Intel Xeon).", "rev-vdW-DF2 force constants of an adsorbate by finite differences in the DFT code, 2 runs (83 atoms): 790 to 1,156 s each on 16 vCPUs (AMD EPYC, Intel Xeon)."]}